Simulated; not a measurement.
{"formula": "KZn(BH4)Cl2", "space_group": "P2_1/m", "property": "point defect", "of": {"defect": "Cl vacancy", "site_is_one_of": [["Cl", "2e", 0.1441, 0.25, 0.6645], ["Cl", "2e", 0.5571, 0.25, 0.4162]]}, "method": {"name": "r²SCAN supercell at one k-point, searched from several starting structures in PBEsol, corrected for its size, and set against HSE06's band edges", "program": "VASP 6.6.1, with our DFT code for the band edges and the permittivity, and pydefect 0.10.1 for the correction", "known_error": "Seven anion vacancies' levels were 0.6 eV from measured ones on average; formation energies were 0.5 eV off for Schottky and Frenkel pairs, nearly all in halides, and a like calculation of neutral oxygen vacancies was 0.8 eV off."}, "notes": ["The remaining notes are on the crystal's structure and ground state.", "The gap in r²SCAN is typically 20 to 30% too narrow, by our tests."], "caution": "Some of these results are doubtful; see the notes after them.", "structure": {"cell": {"a": 6.414, "b": 6.007, "c": 8.331, "beta": 103.99}, "sites": [["K", "2e", 0.0031, 0.25, 0.2756], ["Zn", "2e", 0.4917, 0.25, 0.6681], ["B", "2e", 0.7196, 0.25, 0.9087], ["H", "2e", 0.6386, 0.25, 0.0247], ["H", "2e", 0.9125, 0.25, 0.9356], ["H", "4f", 0.3414, 0.5761, 0.1722], ["Cl", "2e", 0.1441, 0.25, 0.6645], ["Cl", "2e", 0.5571, 0.25, 0.4162]], "relaxed_in": "r²SCAN", "starting_structure": "a calculated one from the Materials Project"}, "values": {"stable_charges": null, "transition_levels": null, "formation_energy_with_fermi_level_at_valence_band_top_eV": null, "formation_energy_with_fermi_level_in_mid_gap_eV": null}, "ground_state": {"method": "r²SCAN", "program": "our DFT code", "energy_above_hull_meV_per_atom": 25, "magnetic_order": "none"}, "notes_on_the_results": {"notes": ["By its imaginary polar vibration the perfect crystal would distort at 0 K, and these numbers are for the undistorted form.", "Charges from +1 to −1 were calculated, in a supercell of 72 atoms whose images lie 11.0 Å apart. There, at one mean-value k-point, away from Γ, VASP relaxed three defect structures with PBEsol, and then, with r²SCAN, the best at each charge that the defect held. A relaxation stops, often at its first step in the second functional, once it is predicted to gain under 4 meV more in the first or 8 meV in the second, and that gain is counted. One that runs out of steps may have up to 50 meV left. The size correction (after Kumagai and Oba) uses a static permittivity taken as 4 to 95 by axis. In our DFT code's perturbation theory with r²SCAN a polar vibration is imaginary, at 69i cm⁻¹, so the crystal has no static permittivity of its own, and that vibration is taken as real and very soft.", "The band edges are HSE06's, by our DFT code, 6.5 eV apart. Aligned by the mean electrostatic potential, HSE06's valence-band top lies 0.56 eV below r²SCAN's, and its conduction-band bottom 0.21 eV above r²SCAN's, whose gap is 5.71 eV with the supercell's settings. Unless it is said below, a deep level stays put while those edges move, so its depth changes by that edge's shift.", "The defect's levels aren't settled, since at a charge of +1 and −1 the whole cell rearranged. Started from the same rearrangement, the perfect supercell falls by 0.47 eV in PBEsol, so at the search's rough settings the crystal itself isn't stable.", "These further numbers aren't settled. States at a charge of +1 and −1 aren't counted, since the whole cell rearranged. If they are counted, then by r²SCAN's own states, at +1 and −1, (+1/−1) lies 2.21 eV below the conduction-band bottom. A rearranged cell's energy may include the 0.47 eV that the perfect supercell gains too. The formation energy in mid-gap is then −0.09 eV, under the conditions of growth that favour the defect most."]}, "run_times": {"this_property": ["Our DFT code, r²SCAN single point (18 atoms, 36 k-points): 6 s on 4 vCPUs (AMD EPYC).", "Our DFT code, HSE06 single point with band energies (18 atoms, 18 k-points, bands at 1 k-point): 37 s on 16 vCPUs (Intel Xeon).", "Our DFT code, r²SCAN single point with band energies (18 atoms, 80 k-points, bands at 4 k-points): 19 s on 4 vCPUs (Intel Xeon).", "Our DFT code, r²SCAN DFPT Γ-point phonons, permittivity and Born charges with their ground state (18 atoms, 36 k-points, further k-points of its own for the field's response): 24 s on 16 vCPUs (AMD EPYC).", "pydefect, finite-size charge corrections, 4 runs: 3 to 6 s each on 4 vCPUs (Intel Xeon), summing to 15 s.", "Its runs, timed or not, include those on the perfect crystal, and any on an element, but not those behind its hull of competing phases."]}}